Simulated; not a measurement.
{"title": "Dissociative adsorption, on bare amorphous InGaZnO₄: SiMe₃(NMe₂) dissociates at its bond to NMe₂", "sort": "dissociative adsorption", "process": "Steps of this sort occur in an inhibitor's adsorption for area-selective deposition. These molecules and this surface are one of many combinations that were calculated for comparison, and need not be a working process.", "equation": "SiMe₃(NMe₂) → SiMe₃* + NMe₂*", "notation": "A star marks what is bound to the surface. Me is methyl and NMe₂ is dimethylamido.", "surface": "bare amorphous InGaZnO₄", "molecules": ["SiMe₃(NMe₂), (dimethylamino)trimethylsilane (DMATMS)"], "series": [{"series": "on several surfaces: SiMe₃(NMe₂) dissociates at its bond to NMe₂", "what_changes": "the surface", "here": "bare amorphous InGaZnO₄"}, {"series": "on bare amorphous InGaZnO₄: a precursor of Si dissociates at its bond to NMe₂", "what_changes": "the rest of the precursor", "here": "SiMe₃(NMe₂)"}], "method": {"slab": "The slab was cut from a glass that the learned potential PET-MAD-S 1.6 quenched from the melt, and that r²SCAN+rVV10 relaxed to zero stress. Its lower part is held, and carries three split water molecules. That potential placed the water, and annealed the slab, and r²SCAN+rVV10 then chose among several forms. This is one patch of 1.2 nm² of one glass, whose sites differ from each other and from other patches'. For this record DFT relaxed all but the 49 held atoms of the slab's 93 (Ga₁₂In₁₂Zn₁₂H₆O₅₁), in a periodic cell of 10.83 by 10.76 Å at 88° (1.16 nm²) that is 30 Å high. Any DFT that went into making the slab beforehand, as for its lattice constants, was done in our DFT code, another plane-wave PAW code.", "dft": "Plane-wave PAW DFT in VASP 6.6.1, with a cutoff of 500 eV, the Γ point alone, Gaussian smearing of 0.01 eV and a dipole correction. Each gas is one molecule in a box, at the same cutoff. The PAW datasets are VASP's C_GW_new, Ga_d, H_GW, In_d, N_GW_new, O_GW_new, Si and Zn_GW, whose projectors are applied in real space on slabs. Structures were converged on r²SCAN+rVV10's own forces, to 0.03 eV/Å unless a doubt says otherwise, by our optimiser, in which a learned potential only chooses the next point. Each energy is then a single point from a fresh start, with its total moment held at a whole number. Where a closed shell on a slab had orbitals that polarise easily, or a narrow gap, a start with opposed moments was tried too, and a triplet if that won, if the gap was narrow or, in r²SCAN+rVV10, if one atom had filled and empty levels close together. A molecule with a small gap was tried at other total moments. Other methods began from r²SCAN+rVV10's moments, and on a slab kept an open shell's total. The lowest state is given, and that search can miss a lower one. The values in HSE06-D3(BJ), rev-vdW-DF2 and RPBE are such single points on r²SCAN+rVV10's structures, and not those methods' own minima or saddles. RPBE has no dispersion term, so can put a state that dispersion binds, as it does a large adsorbed molecule, far too high. Short launches in RPBE start each run, seed its spins, and print the charges of r²SCAN+rVV10's orbitals, which they then hold still. Their energies and forces, of which VASP can warn, aren't used.", "search": "Paths were searched with the potential PET-MAD (PET-MAD-S 1.6, learned from r²SCAN without spin), with D3(BJ) added. From 8 choices of reacting atoms it relaxed 203 poses with the bonds half made, tried to climb from 33 of them to saddles, and drove the bonds from 20 other starts, and found 20 paths, repeats included. The choices were of these sorts: with the molecule's Si brought to an O atom bonded to two Ga, and its N to a Zn atom bonded to three O; with the molecule's Si brought to an O atom bonded to one Ga and one In, and its N to an In atom bonded to four O, across the bond between those; with the molecule's Si brought to an O atom bonded to one Ga and one In, and its N to a Ga atom bonded to four O; with the molecule's Si brought to an O atom bonded to two Ga, and its N to a Ga atom bonded to four O, across the bond between those; with the molecule's Si brought to an O atom bonded to two Ga and one Zn, and its N to a Zn atom bonded to three O, across the bond between those; with the molecule's Si brought to an O atom bonded to three Zn, and its N to a Zn atom bonded to three O, across the bond between those; with the molecule's Si brought to an O atom bonded to one Ga and one In, and its N to a Ga atom bonded to four O, across the bond between those; with the molecule's Si brought to an O atom bonded to one Ga, one In and one Zn, and its N to a Zn atom bonded to three O, across the bond between those. A second learned potential made 158 further searches for saddles and relaxed 200 poses of the adsorbed gas. 8 of the lowest paths were then tried in DFT. The record gives one that runs downhill from the gas if there is one, and otherwise the lowest, preferring those without side reactions. Each saddle has a negative curvature in DFT, and was followed down on both sides. A lower path, or another reaction altogether, may exist. Any barrier between the gas and the path's start wasn't searched for in DFT.", "zero_point_terms": "They are harmonic, from the vibrations of 13 atoms at and around the reacting bonds, with all the others held. Each is for r²SCAN+rVV10's own states, and needn't suit a method whose value is between others. None is given for a value whose free molecule isn't wholly among those atoms. DFT's are from central differences of 0.03 Å, which soften the turning of an X–H, so that a free H₂'s or HF's reads up to about 200i cm⁻¹. "}, "known_errors": ["This sort of step missed our check against measurements. Against 2 measured activation energies of water's and methanol's sticking on Si(001), with zero-point terms added, r²SCAN+rVV10 was off by 0.45 eV on average (123% of their mean size), and too low in each. On the same structures the error was 0.27 eV (74%) in HSE06-D3(BJ), 0.33 eV (92%) in rev-vdW-DF2, 0.15 eV (40%) in RPBE. An apparent activation energy of sticking is only a rough measure of the saddle's energy from the gas. No precursor was checked. These checks, and any counts of repeated searches, are from calculations in our DFT code, another code. On our DFT code's structures for 81 cases, VASP's barriers and energies differed from that code's by a mean 0.016 eV in r²SCAN+rVV10 (1.4% of their mean size), by 0.009 eV or less in HSE06-D3(BJ) and RPBE (under 1%), and by 0.031 eV in rev-vdW-DF2 (3%). In the 38 quickest of 64 cases that were repeated whole, r²SCAN+rVV10's values differed by a median 0.013 eV (1%). But three of those searches ended with another path or site, and had values up to fourfold, or 1.5 eV, apart.", "In 97 random steps of this kind, searched with one potential, a second search with twice the tries found a path more than 0.1 eV lower, or one with no barrier, in 16, where barriers averaged 0.9 eV. Three slower ones hadn't ended, and neither search can find a mechanism that wasn't among its routes.", "In our DFT code, a finer k-mesh moved barriers and reaction energies by under 0.01 eV on average (under 1%), and by 0.17 eV at most.", "Energies are electronic ones, extrapolated to no smearing, with no zero-point, thermal or entropy terms and no spin–orbit coupling. They hold for this slab and coverage, and the slab's size wasn't varied for this case."], "doubts": ["Some of these results are doubtful; see the notes after them."], "reacting_bonds": {"site_and_mechanism": "with the molecule's Si brought to an O atom bonded to two Ga, and its N to a Ga atom bonded to four O, across the bond between those", "bonds_to_form": ["Si94–O66", "N108–Ga81"], "bonds_to_break": ["Si94–N108"], "bonds_free_to_break_or_stay": ["O66–Ga81"]}, "outcome": "One saddle was found on the path.", "values": [{"quantity": "barrier", "definition": "The energy of the saddle less that of the adsorbed complex. The path itself starts 0.66 eV above the latter, and no barrier between those two was calculated.", "eV": {"r²SCAN+rVV10": 0.96, "HSE06-D3(BJ)": 1.01, "rev-vdW-DF2": 0.94, "RPBE": 1.09}}, {"quantity": "saddle's energy from the gas", "definition": "The energy of the saddle less that of the reactants apart. It's negative where the saddle lies below the gas's level.", "eV": {"r²SCAN+rVV10": -1.04, "HSE06-D3(BJ)": -0.98, "rev-vdW-DF2": -0.77, "RPBE": 0.87}, "agreement": "The slab's 3 methods with dispersion agree on the sign, and span 0.27 eV, or 26% of r²SCAN+rVV10's value. RPBE, without dispersion, has the opposite sign to r²SCAN+rVV10."}, {"quantity": "reverse barrier", "definition": "The energy of the saddle less that of the path's end.", "eV": {"r²SCAN+rVV10": 0.98, "HSE06-D3(BJ)": 1.15, "rev-vdW-DF2": 0.91, "RPBE": 1.33}}, {"quantity": "adsorption energy", "definition": "The energy of the adsorbed complex less that of the reactants apart. It's negative where the gas binds, before it reacts. Places near the reacting sites were searched, and DFT also began from the lowest pose of a separate search over the whole face.", "eV": {"r²SCAN+rVV10": -2.0, "HSE06-D3(BJ)": -1.99, "rev-vdW-DF2": -1.72, "RPBE": -0.22}, "agreement": "The slab's 3 methods with dispersion agree on the sign, and span 0.28 eV, or 14% of r²SCAN+rVV10's value. RPBE, without dispersion, has the same sign as r²SCAN+rVV10."}, {"quantity": "reaction energy", "definition": "The energy of the path's end less that of the reactants apart. It's negative where the step releases energy. The product is the minimum in which this path ends, and may not be the lowest.", "eV": {"r²SCAN+rVV10": -2.01, "HSE06-D3(BJ)": -2.13, "rev-vdW-DF2": -1.68, "RPBE": -0.46}, "agreement": "The slab's 3 methods with dispersion agree on the sign, and span 0.45 eV, or 22% of r²SCAN+rVV10's value. RPBE, without dispersion, has the same sign as r²SCAN+rVV10."}, {"quantity": "reaction energy to the lowest product found", "definition": "The same equation's energy, to the lowest product of a separate search over sites and conformers, which a learned potential proposed and DFT relaxed. No path to that product was calculated. This case's series take this value. Its route or site, before it relaxed: with the molecule's Si brought to an O atom bonded to three Zn, and its N to a Zn atom bonded to three O, across the bond between those. In it O61 is bonded to Si94, Zn75, Zn60 and Zn73; Zn73 is bonded to O69, O80, N108 and O61; Si94 is bonded to O61, C95, C103 and C99; N108 is bonded to C109, C107, Zn73 and Zn62.", "eV": {"r²SCAN+rVV10": -2.77, "HSE06-D3(BJ)": -2.79, "rev-vdW-DF2": -2.34, "RPBE": -0.65}, "agreement": "The slab's 3 methods with dispersion agree on the sign, and span 0.45 eV, or 16% of r²SCAN+rVV10's value. RPBE, without dispersion, has the same sign as r²SCAN+rVV10."}], "notes": ["The first search's path had its top at -1.04 eV from the reactants apart in r²SCAN+rVV10, and a saddle at which none of the step's bonds was clearly changing. So the search was repeated from another seed. That gave a path whose saddles and end reach -1.04 eV, and whose last energy, with any further reactions, is -2.01 eV. It was less sound or not clearly better, so this record gives the first. The first's last energy is -2.02 eV.", "No rate is given, since the barrier or the vibrations that were calculated don't support one.", "HSE06-D3(BJ)'s values, and any that build on them, are less sure for the path's end, where r²SCAN+rVV10's gap is under 0.3 eV, since exact exchange on so few k-points can open a false gap.", "HSE06-D3(BJ)'s exact exchange is on VASP's coarser grid (PRECFOCK = Fast). "], "states": {"about": "All of these are r²SCAN+rVV10's, unless a key names another method. An atom's number is its place in the cell, and a bonded neighbour is any atom within about 1.3 times the sum of the covalent radii, which at a saddle can be a mere contact. Energies count from the surface before the step, with any arriving gas far away. An imaginary wavenumber is from DFT's curvature along a direction that the optimiser's model gave, so its size is roughly a lower limit. A slab's gap and edges are those of the whole thin slab at its k-points, surface states and underside included, so they aren't the material's own. Where a molecule has no bound empty level, its LUMO is a state of its box. The dipole is the whole cell's, and is positive where its positive end is on top. Bader's charges are from VASP's smooth valence density, in basins that critic2 found, and in tests lay up to 0.23 e from those of our DFT code (about 6% of Si's, and 10% of H's). ", "in_order": [{"state": "the surface before the step", "is": "a minimum", "lengths_Å": {"O66–Ga81": 1.82}, "bonded_neighbours_Å": {"O66": "Ga81 1.82, Ga83 1.83", "Ga81": "O66 1.82, O67 1.87, O79 1.90, O69 1.90"}, "bader_charges_e": {"O66": -1.18, "Ga81": 1.88}, "gap_eV": {"r²SCAN+rVV10": 1.92, "HSE06-D3(BJ)": 2.99}, "band_edges_from_the_vacuum_eV": {"r²SCAN+rVV10": {"highest_filled": -7.24, "lowest_empty": -5.32}, "HSE06-D3(BJ)": {"highest_filled": -8.03, "lowest_empty": -5.04}}, "dipole_e_Å": -1.21}, {"state": "the arriving gas", "is": "a molecule of SiC₅H₁₅N", "lengths_Å": {"Si94–N108": 1.73}, "bonded_neighbours_Å": {"Si94": "N108 1.73, C95 1.87, C99 1.87, C103 1.88", "N108": "C107 1.45, C109 1.45, Si94 1.73"}, "bader_charges_e": {"Si94": 2.87, "N108": -1.52}, "homo_lumo_gap_eV": {"r²SCAN+rVV10": 4.74, "HSE06-D3(BJ)": 5.12}}, {"state": "the adsorbed complex", "is": "a minimum off the path, the lowest that was found with the gas whole, which may lie at another site", "energy_eV": -2.0, "lengths_Å": {"Si94–N108": 1.83, "N108–Zn62": 2.07, "Si94–Zn62": 3.2}, "bonded_neighbours_Å": {"Zn62": "O74 1.92, O71 1.97, O80 2.07, N108 2.07", "Si94": "N108 1.83, C95 1.86, C99 1.86, C103 1.87", "N108": "C109 1.48, C107 1.49, Si94 1.83, Zn62 2.07"}, "bader_charges_e": {"Zn62": 1.26, "Si94": 2.84, "N108": -1.44, "sum over the atoms from the gas": 0.16}, "gap_eV": {"r²SCAN+rVV10": 2.07, "HSE06-D3(BJ)": 3.2}, "dipole_e_Å": -0.44, "other_bonds_since_the_reactants": "Zn62–N108 formed"}, {"state": "the path's start", "is": "a minimum", "energy_eV": -1.33, "lengths_Å": {"Si94–O66": 2.92, "N108–Ga81": 2.16, "Si94–N108": 1.84, "O66–Ga81": 1.89}}, {"state": "the saddle", "is": "a saddle", "energy_eV": -1.04, "lengths_Å": {"Si94–O66": 1.94, "N108–Ga81": 2.02, "Si94–N108": 1.98, "O66–Ga81": 1.97}, "angles_deg": {"N108–Si94–O66": 76, "Ga81–O66–Si94": 100, "Si94–N108–Ga81": 97, "O66–Ga81–N108": 74}, "bonded_neighbours_Å": {"O66": "Ga83 1.82, Ga81 1.97, Si94 1.94", "Ga81": "O67 1.91, O69 1.94, O66 1.97, O79 1.98, N108 2.02", "Si94": "C99 1.89, C95 1.91, C103 1.92, O66 1.94, N108 1.98", "N108": "C109 1.47, C107 1.48, Si94 1.98, Ga81 2.02"}, "bader_charges_e": {"O66": -1.36, "Ga81": 1.89, "Si94": 2.87, "N108": -1.37, "sum over the atoms from the gas": 0.2}, "gap_eV": {"r²SCAN+rVV10": 1.0, "HSE06-D3(BJ)": 1.85}, "dipole_e_Å": -0.89}, {"state": "the path's end", "is": "a minimum", "energy_eV": -2.01, "lengths_Å": {"Si94–O66": 1.63, "N108–Ga81": 1.84, "Si94–N108": 4.01, "O66–Ga81": 3.64}, "bonded_neighbours_Å": {"O66": "Si94 1.63, Ga83 1.77", "Ga81": "O67 1.83, O79 1.89, O69 1.93, N108 1.84", "Si94": "O66 1.63, C99 1.86, C103 1.86, C95 1.89", "N108": "C107 1.45, C109 1.45, Ga81 1.84"}, "bader_charges_e": {"O66": -1.47, "Ga81": 1.83, "Si94": 2.92, "N108": -1.26, "sum over the atoms from the gas": 0.34}, "gap_eV": {"r²SCAN+rVV10": 0.28, "HSE06-D3(BJ)": 1.06}, "dipole_e_Å": -0.94}]}, "structures": {"about": "Positions in Å of the reacting groups and the atoms that hold them, with the vacuum along +z. The slab is periodic in its plane, so two bonded atoms may be printed a cell apart. The minima and saddles are r²SCAN+rVV10's.", "the path's start": "O66 7.55 8.32 17.10; O67 8.26 7.70 14.69; O69 10.42 6.89 16.62; O79 8.90 5.04 15.62; Ga81 8.49 6.84 16.41; Ga83 7.09 8.99 15.49; Si94 6.05 6.21 18.45; C95 5.77 7.73 19.48; H96 6.27 8.61 19.06; H97 4.69 7.92 19.50; H98 6.09 7.59 20.52; C99 5.21 6.28 16.77; H100 4.81 7.28 16.60; H101 4.39 5.55 16.76; H102 5.87 6.04 15.93; C103 5.30 4.78 19.40; H104 5.27 3.86 18.82; H105 4.26 5.05 19.61; H106 5.79 4.59 20.36; C107 8.66 6.49 19.28; N108 7.84 5.85 18.22; C109 8.07 4.38 18.29; H110 8.56 7.57 19.22; H111 9.71 6.21 19.14; H112 8.35 6.14 20.28; H113 7.41 3.86 17.59; H114 7.84 4.01 19.30; H115 9.11 4.14 18.07", "the saddle": "O66 7.35 8.24 17.09; O67 8.22 7.74 14.72; O69 10.40 6.90 16.56; O79 8.90 5.02 15.59; Ga81 8.48 6.79 16.36; Ga83 7.00 9.00 15.47; Si94 6.12 7.20 18.17; C95 5.48 8.91 18.73; H96 5.33 9.61 17.89; H97 4.55 8.84 19.29; H98 6.22 9.39 19.38; C99 5.11 6.45 16.76; H100 4.27 7.14 16.53; H101 4.66 5.50 17.05; H102 5.66 6.29 15.83; C103 5.43 6.28 19.71; H104 5.44 5.19 19.67; H105 4.38 6.58 19.81; H106 5.92 6.58 20.65; C107 8.70 6.54 19.18; N108 7.77 6.10 18.12; C109 7.58 4.65 18.24; H110 8.89 7.62 19.09; H111 9.66 6.01 19.10; H112 8.27 6.34 20.16; H113 6.80 4.30 17.56; H114 7.29 4.38 19.26; H115 8.52 4.13 18.02", "the path's end": "O66 6.32 9.36 17.24; O67 8.02 7.82 15.02; O69 10.43 6.81 16.52; O79 8.98 4.90 15.62; Ga81 8.52 6.61 16.29; Ga83 6.78 9.14 15.54; Si94 5.02 9.58 18.20; C95 3.95 10.94 17.45; H96 3.95 10.86 16.35; H97 2.91 10.87 17.80; H98 4.35 11.93 17.69; C99 4.08 7.99 18.41; H100 3.16 8.13 18.99; H101 4.70 7.25 18.93; H102 3.80 7.56 17.44; C103 5.62 10.19 19.86; H104 6.26 9.46 20.35; H105 4.78 10.40 20.52; H106 6.20 11.12 19.75; C107 7.86 7.12 19.00; N108 7.46 6.43 17.79; C109 6.95 5.09 18.07; H110 8.18 8.14 18.77; H111 8.67 6.61 19.55; H112 7.00 7.19 19.69; H113 6.55 4.63 17.16; H114 6.10 5.17 18.77; H115 7.69 4.41 18.51"}, "notes_on_the_results": {"doubts": ["The path's start lies 0.66 eV above the adsorbed complex. No path up to it was converged, so a higher saddle may lie there. Or a much easier way may start from that complex.", "At the saddle none of the step's own bonds is clearly forming or breaking: each is either well beyond a bond's length or little changed by the unstable mode, in which H106 moves most. So it's either a very loose saddle or that of another motion on the way, such as a group's turning. Values that rest on it are this path's, and a better path may lie lower."]}, "run_times": ["search for the step's paths with the learned potential PET-MAD and D3(BJ), 2 runs (115 atoms): 6,088 to 9,285 s each on 16 vCPUs (AMD EPYC).", "first guesses at the step's saddles with the learned potential PET-MAD and D3(BJ), 2 runs (115 atoms): 301 to 438 s each on 16 vCPUs (AMD EPYC, Intel Xeon).", "searches for saddles and their ends with a learned potential, and not DFT, 6 runs (115 atoms): 24 to 294 s each on one shared H100.", "turning groups about their bonds, with no energies, 2 runs: 3 s each on 4 vCPUs (AMD EPYC, Intel Xeon).", "relaxations with a learned potential, and not DFT, 3 runs (115 atoms): 21 to 65 s each on one shared H100.", "checks of the proposed structures with the learned potential PET-MAD and D3(BJ), 3 runs (115 atoms): 25 to 161 s each on 8 vCPUs (AMD EPYC, Intel Xeon).", "r²SCAN+rVV10 relaxation in VASP, with the learned potential PET-MAD choosing the steps, 15 runs (93 to 115 atoms): 825 to 3,975 s each on 32 vCPUs (AMD EPYC, Intel Xeon).", "r²SCAN+rVV10 single point in VASP, after a rough start in RPBE, 20 runs (93 to 115 atoms): 660 to 16,208 s each on 32 vCPUs (AMD EPYC, Intel Xeon).", "r²SCAN+rVV10 relaxation of a molecule in VASP, with the learned potential PET-MAD choosing the steps (22 atoms): 1,838 s on 8 vCPUs (AMD EPYC).", "r²SCAN+rVV10 single point of a molecule in VASP, after a rough start in RPBE (22 atoms): 244 s on 8 vCPUs (AMD EPYC).", "r²SCAN+rVV10 search for saddles and their ends in VASP, with the learned potential PET-MAD choosing the steps, 2 runs (115 atoms): 27,187 to 34,661 s each on 32 vCPUs (AMD EPYC, Intel Xeon).", "search for the lowest product with the learned potential PET-MAD and D3(BJ) (115 atoms): 574 s on 16 vCPUs (AMD EPYC).", "rev-vdW-DF2 single point in VASP, after a rough start in RPBE, 7 runs (93 to 115 atoms): 725 to 9,400 s each on 16 vCPUs (AMD EPYC, Intel Xeon).", "RPBE single point in VASP, after a rough start in RPBE, 7 runs (93 to 115 atoms): 334 to 5,729 s each on 16 vCPUs (AMD EPYC, Intel Xeon).", "HSE06-D3(BJ) single point in VASP, after a rough start in RPBE, 7 runs (93 to 115 atoms): 835 to 5,798 s each on 32 vCPUs (AMD EPYC, Intel Xeon).", "rev-vdW-DF2 single point of a molecule in VASP, after a rough start in RPBE (22 atoms): 774 s on 8 vCPUs (AMD EPYC).", "RPBE single point of a molecule in VASP, after a rough start in RPBE (22 atoms): 470 s on 8 vCPUs (AMD EPYC).", "HSE06-D3(BJ) single point of a molecule in VASP, after a rough start in RPBE (22 atoms): 211 s on 8 vCPUs (AMD EPYC).", "r²SCAN+rVV10 force constants by finite differences in VASP, 6 runs (93 to 115 atoms): 6,572 to 21,468 s each on 32 vCPUs (AMD EPYC, Intel Xeon).", "r²SCAN+rVV10 force constants by finite differences in VASP (22 atoms): 4,132 s on 8 vCPUs (AMD EPYC)."]}